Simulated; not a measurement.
{"formula": "Ba2MoO3F4", "space_group": "Cc", "property": "elastic stiffness", "method": {"name": "r²SCAN, from the stresses under strains of about 1% with the atoms relaxed, at 0 K", "program": "dft", "known_error": "In our tests of r²SCAN on semiconductors and insulators without moments, the bulk modulus was typically 6% from the measured one (167 crystals), and the shear modulus 4%, mostly too high (57)."}, "notes": ["The constants are the independent ones, in Voigt's notation, with x along a and y in the plane of a and b.", "The first three moduli are a polycrystal's, as Hill's means of Reuss's and Voigt's bounds, and they give the sound speeds and the Debye temperature. The hydrostatic bulk modulus is a single crystal's, in the limit of zero pressure. The minimum conductivity is Cahill's estimate of what vibrations alone would carry in the same solid fully disordered, at high temperature, and isn't the crystal's.", "An elastically stable crystal can still have unstable vibrations.", "The remaining notes are on the crystal's structure and ground state.", "In a wide-gap oxide of Ti, V, Nb, Ta, Mo or W, the gap in r²SCAN is typically 0 to 15% below the measured edge of absorption, by our tests."], "structure": {"cell": {"a": 11.421, "b": 9.428, "c": 7.198, "beta": 126.12}, "sites": [["Ba", "4a", 0, 0.1163, 0], ["Ba", "4a", 0.2072, 0.3214, 0.6803], ["Mo", "4a", 0.3839, 0.0343, 0.5581], ["O", "4a", 0.0587, 0.4085, 0.1787], ["O", "4a", 0.2834, 0.1823, 0.394], ["O", "4a", 0.3688, 0.061, 0.795], ["F", "4a", 0.0011, 0.1519, 0.3771], ["F", "4a", 0.1858, 0.0817, 0.8896], ["F", "4a", 0.3176, 0.464, 0.059], ["F", "4a", 0.4613, 0.1675, 0.1899]], "relaxed_in": "r²SCAN", "starting_structure": "a calculated one from the Materials Project"}, "values": {"bulk_modulus_GPa": 64.0, "shear_modulus_GPa": 27.9, "young_modulus_GPa": 73.1, "poisson_ratio": 0.31, "elastically_stable": true, "elastic_constants_GPa": {"C11": 96.8, "C12": 47.4, "C13": 45.5, "C22": 93.5, "C23": 48.7, "C33": 109, "C44": 27.7, "C55": 29.5, "C66": 33.2, "C15": -12.9, "C25": 0.5, "C35": -5.4, "C46": 2.7}, "density_g_per_cm3": 5.25, "hydrostatic_bulk_modulus_GPa": 63.2, "bulk_modulus_bounds_GPa": [63.2, 64.7], "shear_modulus_bounds_GPa": [27.2, 28.6], "universal_anisotropy_index": 0.28, "bulk_over_shear_modulus": 2.29, "young_moduli_along_x_y_z_GPa": [62.9, 60.8, 77.6], "linear_compressibilities_along_x_y_z_per_TPa": [6.12, 5.27, 4.43], "longitudinal_sound_speed_km_per_s": 4.39, "transverse_sound_speed_km_per_s": 2.31, "mean_sound_speed_km_per_s": 2.58, "debye_temperature_K": 307, "minimum_lattice_thermal_conductivity_W_per_m_K": 0.8}, "ground_state": {"method": "r²SCAN", "program": "dft", "energy_above_hull_meV_per_atom": 0, "magnetic_order": "none"}, "run_times": {"this_property": ["r²SCAN relaxation in a fixed cell for the elastic constants, 9 runs (20 atoms, 60 k-points): from 20 s (4 steps) to 57 s (6 steps) on 16 vCPUs, summing to 5.7 min."]}}